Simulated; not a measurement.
{"formula": "C10H14N2O4S", "space_group": "P-1", "property": "electric field gradients and quadrupole couplings", "method": {"name": "r²SCAN+rVV10", "program": "dft", "known_error": "In our tests on 74 crystals, 83 quadrupole couplings of various elements lay typically 10% from the measured ones, and within 25% four times in five, though small ones can be far off."}, "notes": ["The gradients are for atoms at rest. Vzz is the tensor's principal value of largest size. A coupling is the size of eQVzz/h, for the isotope's tabulated quadrupole moment Q (Stone, IAEA, INDC(NDS)-0833, 2021). A site's number counts its element's sites in the structure's order.", "Our tests had no ²H, and no ¹⁴N in a molecule. Where water or a CH₃, NH₃ or NH₄ group turns, a measured coupling is an average, and can be far smaller.", "The remaining notes are on the crystal's structure and ground state.", "In a crystal of molecules, the gap in r²SCAN+rVV10 was typically 35 to 45% narrower than by G₀W₀ in our tests."], "caution": "Some of these results are doubtful; see the notes after them.", "structure": {"cell": {"a": 6.759, "b": 9.152, "c": 10.429, "alpha": 71.15, "beta": 77.8, "gamma": 78.07}, "sites": [["C", "2i", 0.0134, 0.3495, 0.294], ["C", "2i", 0.0145, 0.6659, 0.3111], ["C", "2i", 0.1663, 0.8669, 0.6546], ["C", "2i", 0.2057, 0.5532, 0.2832], ["C", "2i", 0.2198, 0.193, 0.0157], ["C", "2i", 0.2932, 0.5888, 0.132], ["C", "2i", 0.3515, 0.0506, 0.6254], ["C", "2i", 0.3646, 0.5503, 0.3675], ["C", "2i", 0.4358, 0.9392, 0.7308], ["C", "2i", 0.4057, 0.0517, 0.1983], ["H", "2i", 0.045, 0.3628, 0.5794], ["H", "2i", 0.0636, 0.1345, 0.4475], ["H", "2i", 0.1049, 0.334, 0.7446], ["H", "2i", 0.0568, 0.7826, 0.2786], ["H", "2i", 0.085, 0.1416, 0.0753], ["H", "2i", 0.1836, 0.5829, 0.0716], ["H", "2i", 0.1784, 0.3157, 0.9626], ["H", "2i", 0.2972, 0.1286, 0.9429], ["H", "2i", 0.3021, 0.5196, 0.4766], ["H", "2i", 0.332, 0.7069, 0.0971], ["H", "2i", 0.4327, 0.5084, 0.115], ["H", "2i", 0.397, 0.1649, 0.5758], ["H", "2i", 0.4087, 0.6663, 0.3365], ["H", "2i", 0.5, 0.4662, 0.3506], ["O", "2i", 0.0828, 0.5712, 0.7978], ["O", "2i", 0.1593, 0.389, 0.3378], ["O", "2i", 0.3273, 0.9366, 0.2181], ["O", "2i", 0.3586, 0.1892, 0.1043], ["N", "2i", 0.0208, 0.8001, 0.631], ["N", "2i", 0.2003, 0.0101, 0.5821], ["S", "2i", 0.3194, 0.7734, 0.7793]], "relaxed_in": "r²SCAN+rVV10", "starting_structure": "a measured one from the Crystallography Open Database"}, "values": {"sites": {"C1": {"Vzz_1e21_V_per_m2": 2.07, "asymmetry": 0.87}, "C2": {"Vzz_1e21_V_per_m2": 0.89, "asymmetry": 0.28}, "C3": {"Vzz_1e21_V_per_m2": -1.2, "asymmetry": 0.91}, "C4": {"Vzz_1e21_V_per_m2": 5.61, "asymmetry": 0.01}, "C5": {"Vzz_1e21_V_per_m2": 5.06, "asymmetry": 0.11}, "C6": {"Vzz_1e21_V_per_m2": 0.87, "asymmetry": 0.29}, "C7": {"Vzz_1e21_V_per_m2": 2.32, "asymmetry": 0.99}, "C8": {"Vzz_1e21_V_per_m2": 0.79, "asymmetry": 0.49}, "C9": {"Vzz_1e21_V_per_m2": 1.62, "asymmetry": 0.67}, "C10": {"Vzz_1e21_V_per_m2": -3.02, "asymmetry": 0.9}, "H1": {"Vzz_1e21_V_per_m2": 2.77, "asymmetry": 0.04, "isotope": "2H", "quadrupole_coupling_size_MHz": 0.191, "highest_NQR_line_MHz": 0.145}, "H2": {"Vzz_1e21_V_per_m2": 2.24, "asymmetry": 0.26, "isotope": "2H", "quadrupole_coupling_size_MHz": 0.155, "highest_NQR_line_MHz": 0.126}, "H3": {"Vzz_1e21_V_per_m2": 2.83, "asymmetry": 0.02, "isotope": "2H", "quadrupole_coupling_size_MHz": 0.196, "highest_NQR_line_MHz": 0.148}, "H4": {"Vzz_1e21_V_per_m2": 2.74, "asymmetry": 0.03, "isotope": "2H", "quadrupole_coupling_size_MHz": 0.189, "highest_NQR_line_MHz": 0.144}, "H5": {"Vzz_1e21_V_per_m2": 2.76, "asymmetry": 0.1, "isotope": "2H", "quadrupole_coupling_size_MHz": 0.191, "highest_NQR_line_MHz": 0.148}, "H6": {"Vzz_1e21_V_per_m2": 2.8, "asymmetry": 0.02, "isotope": "2H", "quadrupole_coupling_size_MHz": 0.194, "highest_NQR_line_MHz": 0.146}, "H7": {"Vzz_1e21_V_per_m2": 2.7, "asymmetry": 0.1, "isotope": "2H", "quadrupole_coupling_size_MHz": 0.187, "highest_NQR_line_MHz": 0.145}, "H8": {"Vzz_1e21_V_per_m2": 2.75, "asymmetry": 0.1, "isotope": "2H", "quadrupole_coupling_size_MHz": 0.19, "highest_NQR_line_MHz": 0.147}, "H9": {"Vzz_1e21_V_per_m2": 2.81, "asymmetry": 0.04, "isotope": "2H", "quadrupole_coupling_size_MHz": 0.194, "highest_NQR_line_MHz": 0.148}, "H10": {"Vzz_1e21_V_per_m2": 2.78, "asymmetry": 0.03, "isotope": "2H", "quadrupole_coupling_size_MHz": 0.192, "highest_NQR_line_MHz": 0.145}, "H11": {"Vzz_1e21_V_per_m2": 2.82, "asymmetry": 0.04, "isotope": "2H", "quadrupole_coupling_size_MHz": 0.195, "highest_NQR_line_MHz": 0.148}, "H12": {"Vzz_1e21_V_per_m2": 2.87, "asymmetry": 0.06, "isotope": "2H", "quadrupole_coupling_size_MHz": 0.198, "highest_NQR_line_MHz": 0.152}, "H13": {"Vzz_1e21_V_per_m2": 2.74, "asymmetry": 0.03, "isotope": "2H", "quadrupole_coupling_size_MHz": 0.189, "highest_NQR_line_MHz": 0.144}, "H14": {"Vzz_1e21_V_per_m2": 2.8, "asymmetry": 0.04, "isotope": "2H", "quadrupole_coupling_size_MHz": 0.194, "highest_NQR_line_MHz": 0.147}, "O1": {"Vzz_1e21_V_per_m2": -13.0, "asymmetry": 0.4, "isotope": "17O", "quadrupole_coupling_size_MHz": 8.04, "highest_NQR_line_MHz": 2.34}, "O2": {"Vzz_1e21_V_per_m2": 15.6, "asymmetry": 0.44, "isotope": "17O", "quadrupole_coupling_size_MHz": 9.66, "highest_NQR_line_MHz": 2.8}, "O3": {"Vzz_1e21_V_per_m2": -14.0, "asymmetry": 0.13, "isotope": "17O", "quadrupole_coupling_size_MHz": 8.66, "highest_NQR_line_MHz": 2.59}, "O4": {"Vzz_1e21_V_per_m2": 15.7, "asymmetry": 0.42, "isotope": "17O", "quadrupole_coupling_size_MHz": 9.74, "highest_NQR_line_MHz": 2.83}, "N1": {"Vzz_1e21_V_per_m2": -6.95, "asymmetry": 0.57, "Vzz_axis": "at 90° to the line to its nearest atom, an H", "isotope": "14N", "quadrupole_coupling_size_MHz": 3.44, "highest_NQR_line_MHz": 3.07}, "N2": {"Vzz_1e21_V_per_m2": -6.53, "asymmetry": 0.46, "Vzz_axis": "at 58° to its shortest bond (to C)", "isotope": "14N", "quadrupole_coupling_size_MHz": 3.23, "highest_NQR_line_MHz": 2.79}, "S": {"Vzz_1e21_V_per_m2": 17.2, "asymmetry": 0.62, "isotope": "33S", "quadrupole_coupling_size_MHz": 28.9, "highest_NQR_line_MHz": 15.3}}}, "ground_state": {"method": "r²SCAN+rVV10", "program": "dft", "energy_above_hull_meV_per_atom": 182, "magnetic_order": "none"}, "notes_on_the_results": {"notes": ["By Löwdin's projections, N1's p orbital along the axis of Vzz holds 1.58 electrons, and the two across it 1.24 each on average; N2's p orbital along the axis of Vzz holds 1.53 electrons, and the two across it 1.20 each on average. These counts move charge from anions to cations, so they compare only between sites with like neighbours, and to about 0.03 electron. In our tests such counts followed large changes of a gradient, but not always those of about 10%.", "Where the asymmetry is near 1, Vzz's sign and axis say little.", "The remaining notes are on the crystal's structure and ground state.", "Its volume ends 8% smaller than in the measured structure from which it began. The calculation leaves out thermal and zero-point expansion."]}, "run_times": {"this_property": ["r²SCAN+rVV10 single point with electric field gradients (62 atoms, 72 k-points): 17 s on 16 vCPUs (AMD EPYC).", "r²SCAN+rVV10 single point (62 atoms, 72 k-points): 68 s on 16 vCPUs (Intel Xeon).", "Together these used 23 vCPU-minutes."]}}